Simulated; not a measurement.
{"material": "amorphous Hf₀.₇Ta₀.₃O₂.₁₅ on 4H-SiC", "family": "amorphous insulators on GaN and silicon carbide", "design": {"channel": "4H-SiC", "host": "Hf", "guest": "Ta", "share": 0.3, "nitrogen": 0}, "what": "one cell of amorphous Hf₀.₇Ta₀.₃O₂.₁₅", "formula": "Hf23Ta10O71", "method": "Quenched from the melt with the learned potential PET-MAD, which also gave the vibrations, and relaxed with its cell in r²SCAN (our DFT code). The gap with vibrations is from one snapshot, so its difference from the gap at rest is noisy. A gap is at Γ. It passes over one filled level for every 20 anions, and up to as many empty ones that are spread over fewer than ten atoms. The optical permittivity is from r²SCAN in VASP.", "check_against_measurements": {"summary": "Barriers for holes were compared with 18 photoemission values from three groups, mostly of simple oxides on GaN. A change of insulator within one group's values was 0.63 eV off, against 1.03 eV for predicting no change, but among the metal oxides alone it was hardly better than predicting no change. Barriers for electrons failed the same check (1.6 eV off, no better than no change), and oxynitrides, the interface's own dipole and the other properties are unchecked.", "properties": {"barrier for holes": {"bar": "missed, with an error in a change of 0.63 eV, where 0.5 was allowed and predicting no change gives 1.03", "least_change_taken_as_resolved": "0.65 eV"}}, "failed": {"barrier for electrons": "an error in a change of 1.63 eV, against a bar of 0.50 and 1.60 for predicting no change"}}, "known_limit": "Against 12 measured cases on GaN and SiC, ten of this method's conduction edges were within about 0.8 eV, as often high as low. MgO's was about 3 eV too low, and that of an oxide of Al and Ti 1.5 eV too high. So a change in the barrier for electrons between insulators was no better than predicting none.", "caveats": ["By our own rule, a cell is partly crystallised if its cations' strongest Bragg peak is over half a perfect crystal's. Glassy ones have 0.15 to 0.4 of it, and some lie between.", "The hybrid's gaps of these glasses can miss those of real films by about 2 eV either way. Silica's is 9.9 eV against a measured 8.9 (Afanas'ev and Stesmans, 2000), and MgO's barriers on GaN are 2.3 eV for holes and 0.1 for electrons, against a measured 1.2 and 2.8 (Supardan and colleagues, 2019)."], "quench_ps": 13.8, "partly_crystallised": false, "density_g_cm3": 7.931, "optical_permittivity_zz": 3.985, "gap_ev": {"r2scan": 4.508, "hse06": 5.483, "dielectric_dependent_pbe0": 6.261, "dielectric_dependent_pbe0_with_vibrations": 6.119}, "cations": {"Hf": {"anions_around": 6.217, "median_bond_angstrom": 2.104}, "Ta": {"anions_around": 5.3, "median_bond_angstrom": 1.938}}, "largest_force_left_ev_angstrom": 0.052, "structure_from_learned_potential": {"lattice_angstrom": [[11.416, 0.0, 0.0], [0.0, 11.416, 0.0], [0.0, 0.0, 11.416]], "sites_fractional": [["Hf", 0.1757, 0.9081, 0.2965], ["O", 0.8128, 0.3201, 0.8515], ["O", 0.976, 0.5755, 0.4059], ["Hf", 0.7634, 0.1479, 0.912], ["O", 0.6764, 0.297, 0.0533], ["O", 0.9201, 0.4042, 0.0894], ["O", 0.4467, 0.1241, 0.5224], ["O", 0.9337, 0.1667, 0.9947], ["O", 0.2301, 0.2194, 0.6063], ["O", 0.8067, 0.1016, 0.239], ["O", 0.2069, 0.939, 0.1068], ["O", 0.3129, 0.3276, 0.8031], ["O", 0.4834, 0.4135, 0.976], ["O", 0.5992, 0.2028, 0.8551], ["Ta", 0.9124, 0.3502, 0.6862], ["Hf", 0.0526, 0.033, 0.0414], ["O", 0.2227, 0.5288, 0.9128], ["O", 0.3442, 0.0836, 0.8061], ["Hf", 0.3408, 0.9807, 0.536], ["Hf", 0.2751, 0.4623, 0.2832], ["O", 0.8062, 0.4717, 0.6385], ["Hf", 0.087, 0.8308, 0.5903], ["Hf", 0.9898, 0.4508, 0.2633], ["O", 0.8138, 0.8609, 0.2968], ["O", 0.62, 0.9463, 0.2793], ["O", 0.1289, 0.4161, 0.3699], ["O", 0.5877, 0.4091, 0.2279], ["Ta", 0.5804, 0.5587, 0.3066], ["O", 0.451, 0.9729, 0.1042], ["O", 0.792, 0.7032, 0.4474], ["O", 0.2877, 0.032, 0.3625], ["O", 0.4834, 0.7209, 0.0675], ["Hf", 0.3825, 0.7238, 0.407], ["Hf", 0.9312, 0.7394, 0.3225], ["O", 0.0754, 0.78, 0.2079], ["Ta", 0.6339, 0.6813, 0.0128], ["O", 0.422, 0.6766, 0.7681], ["O", 0.1376, 0.5064, 0.1599], ["Ta", 0.3628, 0.2639, 0.5231], ["Hf", 0.3048, 0.3856, 0.9642], ["O", 0.2474, 0.8307, 0.4714], ["Hf", 0.4994, 0.2852, 0.1291], ["Hf", 0.2491, 0.9243, 0.7981], ["Ta", 0.351, 0.8333, 0.0768], ["O", 0.6651, 0.0474, 0.0198], ["O", 0.3424, 0.3323, 0.3779], ["Hf", 0.7484, 0.4368, 0.132], ["O", 0.0193, 0.3961, 0.5725], ["O", 0.7023, 0.5222, 0.9777], ["Ta", 0.5354, 0.8105, 0.7385], ["Hf", 0.9888, 0.3294, 0.9401], ["Hf", 0.457, 0.0071, 0.2793], ["Hf", 0.8059, 0.5315, 0.4773], ["O", 0.238, 0.6074, 0.4024], ["O", 0.0273, 0.2447, 0.7729], ["O", 0.7251, 0.7998, 0.0631], ["O", 0.5521, 0.4806, 0.7538], ["O", 0.9976, 0.4647, 0.8126], ["O", 0.2425, 0.7062, 0.0682], ["O", 0.4093, 0.1955, 0.0089], ["O", 0.946, 0.9161, 0.636], ["O", 0.3397, 0.828, 0.2555], ["O", 0.4345, 0.3837, 0.5971], ["O", 0.9504, 0.0915, 0.4759], ["O", 0.6263, 0.7223, 0.8563], ["O", 0.1863, 0.979, 0.6361], ["O", 0.2364, 0.5294, 0.664], ["Ta", 0.0861, 0.6545, 0.0935], ["O", 0.4962, 0.1685, 0.2538], ["O", 0.6366, 0.5078, 0.4495], ["O", 0.3405, 0.3747, 0.1456], ["O", 0.437, 0.6231, 0.5421], ["O", 0.6809, 0.6051, 0.1807], ["O", 0.8084, 0.0564, 0.7757], ["O", 0.1568, 0.7786, 0.761], ["O", 0.3706, 0.8821, 0.9191], ["O", 0.9384, 0.6179, 0.1837], ["O", 0.0389, 0.8471, 0.4138], ["O", 0.4692, 0.897, 0.4415], ["O", 0.8149, 0.4479, 0.3093], ["O", 0.1301, 0.03, 0.8815], ["O", 0.5699, 0.953, 0.8085], ["Hf", 0.7529, 0.9534, 0.1481], ["Hf", 0.1145, 0.601, 0.798], ["O", 0.1555, 0.2757, 0.9654], ["O", 0.3893, 0.8828, 0.676], ["O", 0.0479, 0.655, 0.6155], ["O", 0.4162, 0.575, 0.2877], ["Hf", 0.6682, 0.8484, 0.4293], ["O", 0.0285, 0.6698, 0.9447], ["Hf", 0.622, 0.3848, 0.8755], ["Hf", 0.2036, 0.1981, 0.7856], ["Ta", 0.8483, 0.0485, 0.6133], ["Hf", 0.4869, 0.0633, 0.9246], ["O", 0.5625, 0.7208, 0.3558], ["O", 0.979, 0.2751, 0.2837], ["O", 0.062, 0.0434, 0.2356], ["O", 0.7285, 0.9902, 0.5246], ["Hf", 0.123, 0.5285, 0.5159], ["O", 0.8366, 0.2229, 0.6164], ["O", 0.6191, 0.7968, 0.6031], ["Ta", 0.4122, 0.5399, 0.6776], ["Ta", 0.9434, 0.1255, 0.3179], ["O", 0.9147, 0.9432, 0.0645]]}, "structure_after_r2scan": {"lattice_angstrom": [[11.426, 0.183, 0.106], [0.183, 11.445, 0.291], [0.106, 0.291, 11.299]], "sites_fractional": [["Hf", 0.1732, 0.9005, 0.2887], ["O", 0.8303, 0.315, 0.862], ["O", 0.9776, 0.5804, 0.4065], ["Hf", 0.7873, 0.1388, 0.9322], ["O", 0.6877, 0.2948, 0.0588], ["O", 0.926, 0.4076, 0.0966], ["O", 0.434, 0.1185, 0.5237], ["O", 0.9594, 0.1794, 0.0039], ["O", 0.2298, 0.2519, 0.6104], ["O", 0.8, 0.1008, 0.2273], ["O", 0.2045, 0.931, 0.0988], ["O", 0.3384, 0.3559, 0.7931], ["O", 0.5029, 0.4206, 0.9738], ["O", 0.6211, 0.2099, 0.8554], ["Ta", 0.9087, 0.3417, 0.6936], ["Hf", 0.0478, 0.0253, 0.0345], ["O", 0.2349, 0.5438, 0.9081], ["O", 0.3431, 0.0913, 0.8104], ["Hf", 0.3363, 0.9756, 0.5215], ["Hf", 0.2749, 0.4687, 0.2797], ["O", 0.7895, 0.4622, 0.6685], ["Hf", 0.0872, 0.8353, 0.5863], ["Hf", 0.9907, 0.4485, 0.2731], ["O", 0.8078, 0.8631, 0.3006], ["O", 0.6091, 0.9362, 0.2716], ["O", 0.1327, 0.4149, 0.3785], ["O", 0.5962, 0.3973, 0.2419], ["Ta", 0.5898, 0.545, 0.3236], ["O", 0.44, 0.9666, 0.0796], ["O", 0.7904, 0.6994, 0.4575], ["O", 0.28, 0.0262, 0.346], ["O", 0.4889, 0.7174, 0.0696], ["Hf", 0.3834, 0.7149, 0.4069], ["Hf", 0.9283, 0.7392, 0.3247], ["O", 0.056, 0.7937, 0.1937], ["Ta", 0.6421, 0.6783, 0.0186], ["O", 0.4204, 0.6601, 0.7654], ["O", 0.1335, 0.5007, 0.1605], ["Ta", 0.3645, 0.2677, 0.5168], ["Hf", 0.3236, 0.4022, 0.9638], ["O", 0.2449, 0.8253, 0.4697], ["Hf", 0.5096, 0.2893, 0.1308], ["Hf", 0.2428, 0.9363, 0.7887], ["Ta", 0.3482, 0.8213, 0.0675], ["O", 0.6558, 0.0533, 0.0236], ["O", 0.3392, 0.3238, 0.3646], ["Hf", 0.7534, 0.4311, 0.1395], ["O", 0.9823, 0.4196, 0.561], ["O", 0.7164, 0.521, 0.9812], ["Ta", 0.5198, 0.8001, 0.7465], ["Hf", 0.0024, 0.3458, 0.9461], ["Hf", 0.4459, 0.9964, 0.2573], ["Hf", 0.8158, 0.5267, 0.4989], ["O", 0.2303, 0.6109, 0.3925], ["O", 0.0426, 0.262, 0.7749], ["O", 0.729, 0.7986, 0.0626], ["O", 0.5554, 0.4683, 0.746], ["O", 0.0024, 0.4787, 0.818], ["O", 0.2468, 0.6906, 0.1013], ["O", 0.4191, 0.2119, 0.0043], ["O", 0.9408, 0.9151, 0.6399], ["O", 0.3414, 0.8251, 0.2516], ["O", 0.4435, 0.3851, 0.5759], ["O", 0.9296, 0.0812, 0.468], ["O", 0.6252, 0.713, 0.8579], ["O", 0.1819, 0.9866, 0.6207], ["O", 0.2273, 0.5246, 0.6624], ["Ta", 0.0841, 0.6587, 0.0976], ["O", 0.491, 0.1564, 0.243], ["O", 0.6476, 0.499, 0.4701], ["O", 0.3544, 0.3915, 0.1423], ["O", 0.4239, 0.6147, 0.5464], ["O", 0.6801, 0.596, 0.1846], ["O", 0.8076, 0.0577, 0.7852], ["O", 0.153, 0.7897, 0.7542], ["O", 0.3383, 0.8373, 0.905], ["O", 0.9386, 0.6194, 0.1876], ["O", 0.036, 0.8443, 0.4076], ["O", 0.4662, 0.889, 0.4338], ["O", 0.8166, 0.4524, 0.3217], ["O", 0.1277, 0.0405, 0.8776], ["O", 0.5471, 0.9403, 0.8231], ["Hf", 0.7428, 0.9489, 0.1487], ["Hf", 0.1169, 0.6114, 0.7946], ["O", 0.1754, 0.2986, 0.9569], ["O", 0.3833, 0.8871, 0.6733], ["O", 0.0487, 0.6621, 0.613], ["O", 0.4251, 0.5602, 0.3054], ["Hf", 0.6593, 0.842, 0.4348], ["O", 0.0371, 0.6834, 0.9454], ["Hf", 0.6445, 0.3888, 0.8719], ["Hf", 0.222, 0.2252, 0.791], ["Ta", 0.8367, 0.0418, 0.6172], ["Hf", 0.5031, 0.0833, 0.917], ["O", 0.567, 0.7087, 0.3621], ["O", 0.9752, 0.2721, 0.2899], ["O", 0.0534, 0.037, 0.2266], ["O", 0.7183, 0.9814, 0.5335], ["Hf", 0.1216, 0.5301, 0.5165], ["O", 0.8444, 0.2188, 0.6211], ["O", 0.6043, 0.7909, 0.6088], ["Ta", 0.4079, 0.5191, 0.6856], ["Ta", 0.9339, 0.1215, 0.3089], ["O", 0.8852, 0.9765, 0.0293]]}, "run_times": ["r²SCAN and HSE06 on the channel's crystal in our DFT code (8 atoms): 8 s on 16 vCPUs (Intel Xeon).", "melt, quench and vibrations of the glass with PET-MAD, 6 runs (104 atoms): 1,465 to 3,469 s each on 4 vCPUs (AMD EPYC, Intel Xeon).", "r²SCAN relaxation of the glass in our DFT code, 6 runs (104 atoms): 164 to 480 s each on 16 vCPUs (AMD EPYC).", "levels of the glass in our DFT code, once with HSE06 and twice with dielectric-dependent PBE0, 6 runs (104 atoms): 425 to 805 s each on 16 vCPUs (AMD EPYC, Intel Xeon).", "melt and quench of the insulator on the channel with PET-MAD, 10 runs (265 atoms): 1,236 to 1,902 s each on 16 vCPUs (AMD EPYC).", "r²SCAN relaxation of the stack in our DFT code, 10 runs (361 atoms): 181 to 518 s each on 16 vCPUs (AMD EPYC)."]}